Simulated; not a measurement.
{"formula": "ScRu2Si2", "space_group": "I4/mmm", "property": "optical response and colour of a metal", "method": {"name": "r²SCAN", "program": "dft", "known_error": "In our tests on 21 metals, its reflectance near 633 nm missed the measured one by 4 percentage points in the median, but by 19 to 28 in copper, TiN and AuAl₂, and in an earlier test by 38 in VN."}, "notes": ["The spectrum is that of independent particles, without local fields or spin–orbit coupling. The free electrons' damping isn't calculated, but taken as 0.1 eV. The transitions between bands are smeared by 0.1 eV, and their lifetimes, which would smooth peaks and dips, are left out.", "A reflectance is a flat surface's at normal incidence, and the colour is that of its mirror reflection in daylight. They and ε are means over polarisations. The film is free-standing and has that mean ε, and the sunlight is AM1.5G. The sphere is far smaller than the wavelength, and a value for a range is a mean over photon energy. The dip is the lowest clear local minimum from 390 to 750 nm, and its place is only rough.", "The lowest plasmon is taken as the first energy at which ε₁ rises through zero with an ε₂ under 2, or under 5 if that zero is sharp. The strongest peak of energy loss can lie far higher. Over 8 eV ε₁ often grazes zero, so the plasmon can be many eV wide, and another zero could have counted. Its energy hasn't been tested against measurement."], "values": {"unscreened_plasma_energy_of_free_electrons_eV": 4.55, "least_unscreened_plasma_energy_over_polarisations_eV": 4.22, "polarisation_of_plasmon_and_onset": "along c", "lowest_plasmon_eV": 18.24, "interband_onset_eV": null, "reflectance_percent": {"450 nm": 40, "550 nm": 48, "633 nm": 47, "650 nm": 47}, "permittivity_at_633_nm": {"ε1": 5.1, "ε2": 15}, "dip_in_reflectance": {"wavelength_nm": 470, "reflectance_percent": 39}, "interband_ε2": {"0.5 eV": 48, "0.75 eV": 34, "1 eV": 27, "1.25 eV": 12, "1.5 eV": 10, "2 eV": 15, "3 eV": 12, "5 eV": 9.8}, "colour_CIELAB": {"L*": 74, "a*": -1, "b*": 7, "C*": 7}, "sunlight_absorbed_by_an_opaque_piece_percent": 48, "daylight_through_a_10_nm_film_percent": 29, "width_of_hyperbolic_range_eV": 0.0, "absorption_of_a_small_sphere_in_water_um2_per_um3": {"400 to 700 nm": 16, "700 to 1350 nm": 7.6}, "mean_interband_ε2_from_800_to_2500_nm": 24}, "structure": {"cell": {"a": 4.117, "c": 9.246}, "sites": [["Sc", "2a", 0, 0, 0], ["Ru", "4d", 0, 0.5, 0.25], ["Si", "4e", 0, 0, 0.3704]], "relaxed_in": "r²SCAN", "starting_structure": "a calculated one, made by putting other elements into a structure from the Materials Project or the Crystallography Open Database and relaxing it with the learned potential PET-OMat"}, "ground_state": {"method": "r²SCAN", "program": "dft", "energy_above_hull_meV_per_atom": 26, "magnetic_order": "none"}, "notes_on_the_results": {"notes": ["The free electrons' plasma energy is 4.55 eV (4.2 across c and 5.1 along c). The plasmon is given for light polarised along c, where the crystal conducts best. That polarisation's ε₁ first rises through zero at 2.26 eV, but with an ε₂ of 8.5 that is too damped to count as a plasmon. The lowest zero that is sharp, or has little loss, is the plasmon at 18.24 eV.", "Up to 8 eV, the mean ε₂ of the transitions between bands has local peaks of 49 at 0.5 eV and 17 at 2.2 eV. For light polarised along c, the ε₂ of the transitions between bands is already over 1 at 0.3 eV, the lowest energy that is looked at, so no onset is given. A clear window, in which it stays under 1 just above the plasmon, is looked for only where the plasmon lies under 5 eV.", "At 633 nm, by axis, ε is 8.8 + 17i across c and −2.1 + 9.6i along c.", "The absorption of a small sphere of it in water has no strong, clear peak between 0.5 and 5 eV, but rises to 44 μm² per μm³ by 5 eV. The sphere's plasmon needs ε₁ near −3.5 and a small ε₂.", "From 6.96 eV to 8 eV, the highest that is looked at, ε₁ is negative for one polarisation and positive for another, and that is the widest of several such stretches. But to count as hyperbolic it has to be larger in size than ε₂ in both, and no such range is 0.05 eV wide. Within that stretch it comes nearest at 7.60 eV, where ε is −1.1 + 5.7i across c and 1.9 + 5.5i along c.", "The remaining notes are on the crystal's structure and ground state.", "Another structure of this formula, one built by analogy in space group Pbcm, lies 12 meV per atom below the crystal."]}, "run_times": {"this_property": ["r²SCAN single point with independent-particle optics (5 atoms, 864 k-points, 67 bands, k·p interpolation between the k-points): 42 s on 4 vCPUs (AMD EPYC)."]}}